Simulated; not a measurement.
{"formula": "SbO(AsO4)", "space_group": "P2_12_12_1", "property": "Raman spectrum", "method": {"name": "harmonic modes at Γ, from force constants, Born charges and Raman tensors by perturbation theory in r²SCAN, with Placzek's formula for a powder's areas at 532 nm and 300 K, off resonance", "program": "The DFT code, with our own scripts for the modes, their symmetries and their areas", "known_error": "In our tests on 40 insulators, half of 110 measured Raman lines were met within 1.4%, and nine in ten within 7%; the line of largest area was the one that is measured strongest in 8 of 10 crystals (whose spectra we took from memory), and no efficiency was set against a measured one."}, "notes": ["Strongest means of largest area. Widths aren't calculated, and a narrow line may stand taller.", "Only a few kinds of bond are examined in naming a mode's motion, so it may also stretch others.", "Polar modes are given at their transverse frequencies, with only the Raman area that is scattered within about 15 cm⁻¹ of those. Their longitudinal and oblique waves scatter at other frequencies, and are left out of the lines, the total and the shares.", "Stability away from Γ wasn't calculated.", "The values leave out spin–orbit coupling.", "The remaining notes are on the crystal's structure and ground state.", "The gap in r²SCAN is typically 20 to 30% too narrow, by our tests."], "caution": "Some of these results are doubtful; see the notes after them.", "values": {"lines_allowed_by_symmetry": 81, "strongest_line_cm-1": 499, "strongest_line_percent_of_area": 28, "strongest_line_efficiency_1e-9_per_cm_per_sr": 150, "total_efficiency_1e-9_per_cm_per_sr": 540, "lines": [{"frequency_cm-1": 34, "symmetry": "A", "area_percent_of_strongest": null, "kinetic_energy_and_motion": "O 39%, As 35%, Sb 25%; shifts AsO₄ groups"}, {"frequency_cm-1": 96, "symmetry": "B3", "area_percent_of_strongest": 5, "kinetic_energy_and_motion": "O 89%"}, {"frequency_cm-1": 101, "symmetry": "A", "area_percent_of_strongest": 15, "kinetic_energy_and_motion": "O 60%, As 26%"}, {"frequency_cm-1": 109, "symmetry": "B1", "area_percent_of_strongest": "<1", "kinetic_energy_and_motion": "O 54%, As 35%; shifts AsO₄ groups"}, {"frequency_cm-1": 115, "symmetry": "A", "area_percent_of_strongest": 5, "kinetic_energy_and_motion": "O 55%, Sb 37%"}, {"frequency_cm-1": 120, "symmetry": "B1", "area_percent_of_strongest": "<1", "kinetic_energy_and_motion": "Sb 44%, O 36%, As 21%"}, {"frequency_cm-1": 126, "symmetry": "B2", "area_percent_of_strongest": "<1", "kinetic_energy_and_motion": "Sb 38%, O 34%, As 28%"}, {"frequency_cm-1": 140, "symmetry": "B2", "area_percent_of_strongest": "<1", "kinetic_energy_and_motion": "O 77%, As 18%"}, {"frequency_cm-1": 147, "symmetry": "B3", "area_percent_of_strongest": "<1", "kinetic_energy_and_motion": "As 40%, Sb 38%, O 22%"}, {"frequency_cm-1": 155, "symmetry": "B2", "area_percent_of_strongest": "<1", "kinetic_energy_and_motion": "O 44%, Sb 31%, As 25%"}, {"frequency_cm-1": 164, "symmetry": "B1", "area_percent_of_strongest": "<1", "kinetic_energy_and_motion": "Sb 37%, As 34%, O 29%"}, {"frequency_cm-1": 168, "symmetry": "B2", "area_percent_of_strongest": "<1", "kinetic_energy_and_motion": "O 48%, As 28%, Sb 25%"}, {"frequency_cm-1": 171, "symmetry": "A", "area_percent_of_strongest": 2, "kinetic_energy_and_motion": "Sb 42%, O 39%, As 19%"}, {"frequency_cm-1": 173, "symmetry": "B3", "area_percent_of_strongest": "<1", "kinetic_energy_and_motion": "O 40%, Sb 38%, As 22%"}, {"frequency_cm-1": 176, "symmetry": "A", "area_percent_of_strongest": 2, "kinetic_energy_and_motion": "Sb 50%, O 39%"}, {"frequency_cm-1": 183, "symmetry": "A", "area_percent_of_strongest": 1, "kinetic_energy_and_motion": "O 39%, As 38%, Sb 23%; shifts AsO₄ groups"}, {"frequency_cm-1": 193, "symmetry": "B3", "area_percent_of_strongest": "<1", "kinetic_energy_and_motion": "O 62%, As 29%"}, {"frequency_cm-1": 202, "symmetry": "B3", "area_percent_of_strongest": "<1", "kinetic_energy_and_motion": "O 86%"}, {"frequency_cm-1": 202, "symmetry": "B1", "area_percent_of_strongest": "<1", "kinetic_energy_and_motion": "O 86%; turns AsO₄ groups"}, {"frequency_cm-1": 207, "symmetry": "A", "area_percent_of_strongest": 5, "kinetic_energy_and_motion": "O 81%; turns AsO₄ groups"}, {"frequency_cm-1": 217, "symmetry": "B2", "area_percent_of_strongest": "<1", "kinetic_energy_and_motion": "O 76%, Sb 16%"}, {"frequency_cm-1": 219, "symmetry": "B1", "area_percent_of_strongest": "<1", "kinetic_energy_and_motion": "O 69%, Sb 17%"}, {"frequency_cm-1": 225, "symmetry": "B3", "area_percent_of_strongest": "<1", "kinetic_energy_and_motion": "O 62%, Sb 26%"}, {"frequency_cm-1": 235, "symmetry": "B1", "area_percent_of_strongest": "<1", "kinetic_energy_and_motion": "O 54%, Sb 44%"}, {"frequency_cm-1": 240, "symmetry": "B2", "area_percent_of_strongest": "<1", "kinetic_energy_and_motion": "Sb 47%, O 34%, As 19%"}, {"frequency_cm-1": 244, "symmetry": "A", "area_percent_of_strongest": "<1", "kinetic_energy_and_motion": "O 84%"}, {"frequency_cm-1": 245, "symmetry": "B3", "area_percent_of_strongest": "<1", "kinetic_energy_and_motion": "Sb 70%, O 29%"}, {"frequency_cm-1": 265, "symmetry": "B1", "area_percent_of_strongest": "<1", "kinetic_energy_and_motion": "O 84%"}, {"frequency_cm-1": 292, "symmetry": "B3", "area_percent_of_strongest": "<1", "kinetic_energy_and_motion": "O 69%, As 29%; bends AsO₄ groups"}, {"frequency_cm-1": 298, "symmetry": "B2", "area_percent_of_strongest": "<1", "kinetic_energy_and_motion": "O 79%"}, {"frequency_cm-1": 304, "symmetry": "B2", "area_percent_of_strongest": "<1", "kinetic_energy_and_motion": "O 77%, As 18%"}, {"frequency_cm-1": 315, "symmetry": "B3", "area_percent_of_strongest": "<1", "kinetic_energy_and_motion": "O 92%; bends AsO₄ groups"}, {"frequency_cm-1": 315, "symmetry": "B1", "area_percent_of_strongest": "<1", "kinetic_energy_and_motion": "O 67%, As 25%; bends AsO₄ groups"}, {"frequency_cm-1": 318, "symmetry": "A", "area_percent_of_strongest": 29, "kinetic_energy_and_motion": "O 48%, As 30%, Sb 22%; bends AsO₄ groups"}, {"frequency_cm-1": 321, "symmetry": "B2", "area_percent_of_strongest": 2, "kinetic_energy_and_motion": "O 75%; bends AsO₄ groups"}, {"frequency_cm-1": 321, "symmetry": "A", "area_percent_of_strongest": 10, "kinetic_energy_and_motion": "O 88%; bends AsO₄ groups"}, {"frequency_cm-1": 330, "symmetry": "B1", "area_percent_of_strongest": "<1", "kinetic_energy_and_motion": "O 73%, Sb 15%; bends AsO₄ groups"}, {"frequency_cm-1": 331, "symmetry": "A", "area_percent_of_strongest": 4, "kinetic_energy_and_motion": "O 69%, As 21%; bends AsO₄ groups"}, {"frequency_cm-1": 348, "symmetry": "B3", "area_percent_of_strongest": "<1", "kinetic_energy_and_motion": "O 58%, As 37%; bends AsO₄ groups"}, {"frequency_cm-1": 350, "symmetry": "B1", "area_percent_of_strongest": "<1", "kinetic_energy_and_motion": "O 67%, As 18%, Sb 15%"}, {"frequency_cm-1": 355, "symmetry": "B2", "area_percent_of_strongest": "<1", "kinetic_energy_and_motion": "O 78%"}, {"frequency_cm-1": 396, "symmetry": "A", "area_percent_of_strongest": 69, "kinetic_energy_and_motion": "O 89%"}, {"frequency_cm-1": 402, "symmetry": "B1", "area_percent_of_strongest": "<1", "kinetic_energy_and_motion": "O 76%, As 16%"}, {"frequency_cm-1": 408, "symmetry": "B3", "area_percent_of_strongest": 1, "kinetic_energy_and_motion": "O 88%"}, {"frequency_cm-1": 416, "symmetry": "B2", "area_percent_of_strongest": "<1", "kinetic_energy_and_motion": "O 71%, As 16%"}, {"frequency_cm-1": 438, "symmetry": "B3", "area_percent_of_strongest": "<1", "kinetic_energy_and_motion": "O 75%, Sb 17%"}, {"frequency_cm-1": 441, "symmetry": "A", "area_percent_of_strongest": 35, "kinetic_energy_and_motion": "O 81%"}, {"frequency_cm-1": 449, "symmetry": "B1", "area_percent_of_strongest": "<1", "kinetic_energy_and_motion": "O 86%"}, {"frequency_cm-1": 449, "symmetry": "B2", "area_percent_of_strongest": "<1", "kinetic_energy_and_motion": "O 79%"}, {"frequency_cm-1": 456, "symmetry": "A", "area_percent_of_strongest": 3, "kinetic_energy_and_motion": "O 77%; stretches Sb–O"}, {"frequency_cm-1": 468, "symmetry": "B3", "area_percent_of_strongest": 2, "kinetic_energy_and_motion": "O 89%"}, {"frequency_cm-1": 474, "symmetry": "B2", "area_percent_of_strongest": "<1", "kinetic_energy_and_motion": "O 79%, Sb 19%"}, {"frequency_cm-1": 483, "symmetry": "B1", "area_percent_of_strongest": "<1", "kinetic_energy_and_motion": "O 75%, Sb 22%; stretches Sb–O"}, {"frequency_cm-1": 499, "symmetry": "A", "area_percent_of_strongest": 100, "kinetic_energy_and_motion": "O 91%; bends AsO₄ groups"}, {"frequency_cm-1": 507, "symmetry": "B3", "area_percent_of_strongest": "<1", "kinetic_energy_and_motion": "O 87%; bends AsO₄ groups"}, {"frequency_cm-1": 508, "symmetry": "B2", "area_percent_of_strongest": 1, "kinetic_energy_and_motion": "O 94%"}, {"frequency_cm-1": 510, "symmetry": "B1", "area_percent_of_strongest": "<1", "kinetic_energy_and_motion": "O 91%"}, {"frequency_cm-1": 536, "symmetry": "B2", "area_percent_of_strongest": 1, "kinetic_energy_and_motion": "O 76%, As 18%; bends AsO₄ groups"}, {"frequency_cm-1": 539, "symmetry": "A", "area_percent_of_strongest": 5, "kinetic_energy_and_motion": "O 71%, As 20%; bends AsO₄ groups"}, {"frequency_cm-1": 546, "symmetry": "B1", "area_percent_of_strongest": 3, "kinetic_energy_and_motion": "O 77%, As 18%; bends AsO₄ groups"}, {"frequency_cm-1": 580, "symmetry": "B3", "area_percent_of_strongest": "<1", "kinetic_energy_and_motion": "O 75%; bends AsO₄ groups"}, {"frequency_cm-1": 738, "symmetry": "B3", "area_percent_of_strongest": "<1", "kinetic_energy_and_motion": "O 93%; stretches Sb–O"}, {"frequency_cm-1": 738, "symmetry": "A", "area_percent_of_strongest": 1, "kinetic_energy_and_motion": "O 94%; stretches Sb–O"}, {"frequency_cm-1": 771, "symmetry": "B2", "area_percent_of_strongest": "<1", "kinetic_energy_and_motion": "O 89%; stretches As–O antisymmetrically"}, {"frequency_cm-1": 772, "symmetry": "B1", "area_percent_of_strongest": "<1", "kinetic_energy_and_motion": "O 90%; stretches As–O antisymmetrically"}, {"frequency_cm-1": 780, "symmetry": "A", "area_percent_of_strongest": 5, "kinetic_energy_and_motion": "O 84%, As 16%; stretches As–O antisymmetrically"}, {"frequency_cm-1": 799, "symmetry": "B1", "area_percent_of_strongest": "<1", "kinetic_energy_and_motion": "O 87%; stretches As–O antisymmetrically"}, {"frequency_cm-1": 806, "symmetry": "B3", "area_percent_of_strongest": "<1", "kinetic_energy_and_motion": "O 84%, As 16%; stretches As–O antisymmetrically"}, {"frequency_cm-1": 808, "symmetry": "B2", "area_percent_of_strongest": "<1", "kinetic_energy_and_motion": "O 89%; stretches As–O antisymmetrically"}, {"frequency_cm-1": 816, "symmetry": "A", "area_percent_of_strongest": 8, "kinetic_energy_and_motion": "O 86%; stretches As–O antisymmetrically"}, {"frequency_cm-1": 837, "symmetry": "B2", "area_percent_of_strongest": 6, "kinetic_energy_and_motion": "O 87%; stretches As–O antisymmetrically"}, {"frequency_cm-1": 838, "symmetry": "B1", "area_percent_of_strongest": 7, "kinetic_energy_and_motion": "O 87%; stretches As–O antisymmetrically"}, {"frequency_cm-1": 846, "symmetry": "A", "area_percent_of_strongest": "<1", "kinetic_energy_and_motion": "O 88%; stretches As–O antisymmetrically"}, {"frequency_cm-1": 857, "symmetry": "B3", "area_percent_of_strongest": "<1", "kinetic_energy_and_motion": "O 87%; stretches As–O antisymmetrically"}, {"frequency_cm-1": 875, "symmetry": "B3", "area_percent_of_strongest": 1, "kinetic_energy_and_motion": "O 96%; stretches As–O"}, {"frequency_cm-1": 888, "symmetry": "B1", "area_percent_of_strongest": "<1", "kinetic_energy_and_motion": "O 92%; stretches As–O"}, {"frequency_cm-1": 899, "symmetry": "B2", "area_percent_of_strongest": "<1", "kinetic_energy_and_motion": "O 92%; stretches As–O"}, {"frequency_cm-1": 922, "symmetry": "A", "area_percent_of_strongest": 9, "kinetic_energy_and_motion": "O 98%; stretches As–O symmetrically"}, {"frequency_cm-1": 930, "symmetry": "B2", "area_percent_of_strongest": "<1", "kinetic_energy_and_motion": "O 93%; stretches As–O"}, {"frequency_cm-1": 934, "symmetry": "B1", "area_percent_of_strongest": 2, "kinetic_energy_and_motion": "O 93%; stretches As–O"}, {"frequency_cm-1": 955, "symmetry": "B3", "area_percent_of_strongest": "<1", "kinetic_energy_and_motion": "O 87%; stretches As–O antisymmetrically"}], "optical_modes_by_where_symmetry_allows_them": {"Raman": "21A", "Raman and infrared": "20B1 + 20B2 + 20B3"}, "mean_electronic_permittivity": 3.13}, "structure": {"cell": {"a": 4.923, "b": 8.789, "c": 9.215}, "sites": [["Sb", "4a", 0.1171, 0.152, 0.3972], ["As", "4a", 0.1069, 0.5291, 0.7879], ["O", "4a", 0.0503, 0.5011, 0.9675], ["O", "4a", 0.0797, 0.8243, 0.0283], ["O", "4a", 0.1778, 0.6123, 0.2454], ["O", "4a", 0.1869, 0.0201, 0.8061], ["O", "4a", 0.2226, 0.706, 0.7494]], "relaxed_in": "r²SCAN", "starting_structure": "a calculated one from the Materials Project"}, "ground_state": {"method": "r²SCAN", "program": "dft", "energy_above_hull_meV_per_atom": 0, "magnetic_order": "none"}, "notes_on_the_results": {"notes": ["Its lines under 50 cm⁻¹ aren't counted among the strongest, in the shares or in the efficiencies. They lie close to the laser's own line, and their areas go nearly as the inverse square of an unsure frequency. As calculated, and in percent of the strongest line above 50 cm⁻¹, the area is 22 at 34 cm⁻¹.", "The line at 396 cm⁻¹ is 69% as strong as the strongest, so the calculation's error could make them change places.", "In the vibration at 499 cm⁻¹, with the largest move of an atom taken as 0.1 Å, the first-order changes of length include +0.01 to +0.03 Å for As–O (1.68 to 1.70 Å long) and −0.01 to +0.07 Å for Sb–O (1.92 to 2.01 Å long, and changing most at 2.00).", "For the three strongest lines above 50 cm⁻¹, the sites with at least 15% of the kinetic energy are: O1 (51%) and O5 (34%) in the A line at 499 cm⁻¹; O3 (50%) and O2 (24%) in the A line at 396 cm⁻¹; O2 (54%) in the A line at 441 cm⁻¹. An element's sites are numbered in the structure's order.", "With a least direct gap of only 2.85 eV in r²SCAN, the Raman strengths are rough, and in our test a gap of 1.2 eV gave ZnO the wrong strongest line. They grow fast as a gap narrows, so any error in the gap shows in them, and a laser of 2.33 eV that is near the real gap, or above it, gives other strengths, by resonance.", "The remaining notes are on the crystal's structure and ground state.", "Only estimates put some other structures of this formula higher, so one may still be lower. They rest partly on a stored DFT result in the DFT code's r²SCAN+rVV10, shifted by a fit to the scale of the DFT code's r²SCAN, and partly on a structure that a learned potential relaxed, and DFT didn't."]}, "run_times": {"this_property": ["r²SCAN DFPT Γ-point phonons, permittivity and Born charges with their ground state (28 atoms, 54 k-points, further k-points of its own for the field's response): 2.5 min on 16 vCPUs (AMD EPYC).", "r²SCAN DFPT Raman tensors and χ⁽²⁾ with their ground state (28 atoms, 45 k-points, further k-points of its own for the field's response): 3.6 min on 16 vCPUs (AMD EPYC).", "Together these used 99 vCPU-minutes."]}}